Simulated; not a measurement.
{"formula": "Nb3N2", "space_group": "R-3c", "property": "phonon-limited electrical resistivity", "method": {"name": "Harmonic phonons and their coupling to the electrons by linear response in r²SCAN, without spin–orbit coupling, and then the Boltzmann equation, whose result our own script scales to the converged plasma energy", "program": "dft", "known_error": "In our tests it gave 0.35 to 1.6 times the measured resistivities of 37 compounds, and typically 0.85 times."}, "notes": ["The mesh of phonons stands for a supercell 13 Å wide. The electrons' smearing of 0.4 eV, with which the phonons were calculated, can hide a weak charge-density wave. For the sums over the Fermi surface, the phonons and their coupling were interpolated onto a much denser mesh.", "The resistivity that is given without an axis is the inverse of the conductivity's mean over directions, the mean free path is a mean too, and the plasma energy a root mean square.", "In our tests on 20 superconductors, λ in r²SCAN was typically 1.5 times the value inferred from experiment."], "caution": "Some of these results are doubtful; see the notes after them.", "structure": {"cell": {"a": 5.259, "c": 15.57}, "sites": [["Nb", "18e", 0.3263, 0, 0.25], ["N", "12c", 0, 0, 0.1605]], "relaxed_in": "r²SCAN", "starting_structure": "a calculated one from the Alexandria database"}, "values": {"resistivity_300K_microohm_cm": 47, "resistivity_by_axis_300K_microohm_cm": {"a": 49, "c": 43}, "resistivity_rise_300K_percent_per_K": 0.42, "resistivity_77K_microohm_cm": 4.7, "resistivity_of_8nm_wire_along_best_of_three_axes_300K_microohm_cm": 56, "current_weighted_mean_free_path_300K_nm": 3.0, "drude_lifetime_300K_fs": 6.9, "electronic_thermal_conductivity_by_wiedemann_franz_300K_W_per_m_K": 16, "plasma_energy_eV": 3.9, "plasma_energy_by_axis_eV": {"a": 3.8, "c": 4.1}, "root_mean_square_fermi_speed_1e6_m_per_s": 0.37, "states_of_both_spins_at_fermi_level_per_eV_per_atom": 0.54, "electron_phonon_coupling_lambda": 0.71, "transport_electron_phonon_coupling": 0.71, "phonon_energy_below_which_half_of_the_transport_coupling_lies_meV": 24, "phonon_energy_below_which_half_of_the_resistivity_at_77K_lies_meV": 21}, "ground_state": {"method": "r²SCAN", "program": "dft", "energy_above_hull_meV_per_atom": 34, "magnetic_order": "none"}, "notes_on_the_results": {"notes": ["The density of states is averaged over much less than 0.1 eV, and a mean over that range differs from it.", "In μΩ cm, the resistivity is 1207 times the transport coupling, λ_tr, over the square of the plasma energy in eV, times 0.86 for how fully 300 K excites the phonons, and times 0.96 for the rest: the current favours the states that scatter least, and the bands change within kT of the Fermi level. The rise with temperature and the value at 77 K are by Ziman's formula, which at 77 K lay 10 to 80% above the full Boltzmann equation in our tests.", "The mean free path is so short that a real crystal's resistivity would begin to saturate, below the value given. The wire is a square one along c, the best of three directions at right angles, whose walls scatter every electron diffusely. Wires in other directions may differ: in our two tests on cubic metals, they gave up to 7% more in NiAl, and about twice as much in ReO₃.", "The mean free path isn't scaled to the converged plasma energy, and its convergence with the mesh for the Fermi surface wasn't checked. With an eighth of the points on the mesh for the Fermi surface, the resistivity comes out within 1%, and the wire's differs by 1%. The full mesh's density of states is within 3% of the converged one. The phonons' own mesh wasn't refined. At q = (0, 0, 1.5) and q = (0.5, 0, 0.5) in the reciprocal axes of the cell that is given, where a distortion would double the primitive cell, the phonons are merely interpolated, so an instability there could be missed."]}, "run_times": {"this_property": ["r²SCAN single point, 2 runs (10 atoms): 7 s (108 k-points) and 10 s (800 k-points) on 4 vCPUs (Intel Xeon).", "r²SCAN relaxation (10 atoms, 7×7×7 k-mesh, 4 steps): 4 s on 16 vCPUs (Intel Xeon).", "r²SCAN DFPT electron–phonon coupling with its ground state, Boltzmann resistivity and Eliashberg equations (10 atoms, 432 k-points, 16-point q-mesh, 3,456-point fine k- and q-mesh): 20 min on 60 vCPUs (Intel Xeon).", "Together these used 20 vCPU-hours."]}}